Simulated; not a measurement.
{"formula": "Ni4GaAl3", "space_group": "R3", "property": "electric field gradients and quadrupole couplings", "method": {"name": "r²SCAN", "program": "our DFT code", "known_error": "In our tests on 74 crystals, 83 quadrupole couplings of various elements lay typically 10% from the measured ones, and within 25% four times in five, though small ones can be far off."}, "notes": ["The gradients are for atoms at rest. Vzz is the tensor's principal value of largest size. A coupling is the size of eQVzz/h, for the isotope's tabulated quadrupole moment Q (Stone, IAEA, INDC(NDS)-0833, 2021). A site's number counts its element's sites in the structure's order."], "caution": "Some of these results are doubtful; see the notes after them.", "values": {"sites": {"Ni1": {"Vzz_1e21_V_per_m2": 0.37, "asymmetry": 0.0, "isotope": "61Ni", "quadrupole_coupling_size_MHz": 1.44, "highest_NQR_line_MHz": 0.72}, "Ni2": {"Vzz_1e21_V_per_m2": 0.61, "asymmetry": 0.04, "isotope": "61Ni", "quadrupole_coupling_size_MHz": 2.4, "highest_NQR_line_MHz": 1.2}, "Ga": {"Vzz_1e21_V_per_m2": -5.57, "asymmetry": 0.0, "isotope": "69Ga", "quadrupole_coupling_size_MHz": 23.0, "highest_NQR_line_MHz": 11.5}, "Al": {"Vzz_1e21_V_per_m2": -2.05, "asymmetry": 0.12, "Vzz_axis": "towards a neighbouring Ni", "isotope": "27Al", "quadrupole_coupling_size_MHz": 7.25, "highest_NQR_line_MHz": 2.17}}}, "structure": {"cell": {"a": 6.488, "c": 7.921}, "sites": [["Ni", "3a", 0, 0, 0], ["Ni", "9b", 0.0263, 0.7636, 0.4723], ["Ga", "3a", 0, 0, 0.6983], ["Al", "9b", 0.1049, 0.3972, 0.9053]], "relaxed_in": "r²SCAN", "starting_structure": "a calculated one from the Open Quantum Materials Database"}, "ground_state": {"method": "r²SCAN", "program": "our DFT code", "energy_above_hull_meV_per_atom": 27, "magnetic_order": "none"}, "notes_on_the_results": {"notes": ["Among the atoms of Al, Vzz lies along 3 different directions.", "By Löwdin's projections, Al's p orbital along the axis of Vzz holds 0.89 electrons, and the two across it 0.76 each on average. These counts move charge from anions to cations, so they compare only between sites with like neighbours, and to about 0.03 electron. In our tests an imbalance of under 0.2 electron followed the gradient poorly.", "The gradient at Ni1 and Ni2 is less sure than the known error says. In our repeats of gradients over 0.3 × 10²¹ V/m² that passed our other checks, our DFT code's and VASP's sizes differed by over a quarter at 17 of 48 sites of Ni and 12 of 44 of Ir, against 4% of all others.", "At Ni1, Ni2 and Ga, a coarser mesh of k-points may change the gradient by up to a quarter, or by 0.04 × 10²¹ V/m² where it is small.", "The remaining notes are on the crystal's structure and ground state.", "Another structure of this formula, one from Alexandria in space group P4/mmm, lies 19 meV per atom below the crystal."]}, "run_times": {"this_property": ["Our DFT code, r²SCAN single point with electric field gradients, 2 runs (8 atoms): 21 s (2,000 k-points) and 44 s (4,394 k-points) on 16 vCPUs (AMD EPYC).", "Our DFT code, r²SCAN single point (8 atoms, 1,024 k-points): 75 s on 4 vCPUs (Intel Xeon).", "Together these used 22 vCPU-minutes."]}}